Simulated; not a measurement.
{"material": "Ag(001) on TaSi₂(11−21) (C40 structure)", "family": "metal films on silicides and a germanide", "design": {"metal": "Ag(001)", "substrate": "TaSi2(11-21)"}, "interface": "Ag(001) on TaSi₂(11−21) (C40 structure)", "metal_structure": "fcc", "model": "A clean film on a clean face, at 0 K. It is strained to a common cell with at least six of its atoms to a layer, and never to a smaller one or a multiple of that, even where the two lattices match, so it usually meets the face at many different sites. The work of adhesion is the work to part them, or twice the metal's surface energy if that is less. The contact angle follows from it by the Young–Dupré equation.", "method": "r²SCAN+rVV10 with PAW at 450 eV, in the DFT code. The learned potential PET-MAD searched for the face's reconstruction and the film's placing, and DFT relaxed the lowest that it found, with the ceramic's lower half held and the film's outer layers rigid. There is no dipole correction. Each material's crystal and surface energy, and an insulator's band edges, were calculated once beforehand, and aren't among this design's timed runs.", "check_against_measurements": {"summary": "No measurement of wetting was found for these crystals, so the values are unchecked. On insulating oxides and halides, the same method's changes were 0.73 J/m² off, against 0.84 for predicting none.", "properties": {}}, "known_limit": "The work to part is the strained film's, while the metal's surface energy is the unstrained one. The contact angle, the cap on the work of adhesion and any interface energy therefore mix the two, and may be biased where the strain changes the film's area by over 5%, as it does in this cell. The size of that bias wasn't calculated.", "work_of_adhesion_J_per_m2": 2.23, "work_to_part_J_per_m2": 2.23, "work_to_part_before_sides_relax_J_per_m2": 2.39, "work_to_part_by_PET_MAD_J_per_m2": 1.83, "contact_angle_degrees": 44, "metal_surface_energy_J_per_m2": 1.29, "ceramic_surface_energy_mean_of_both_faces_J_per_m2": 2.35, "first_layer_above_highest_ceramic_atom_angstrom": 2.08, "first_layer_to_nearest_ceramic_atom": {"Ag–Si": {"least_angstrom": 2.51, "mean_angstrom": 2.71}, "Ag–Ta": {"least_angstrom": 2.72, "mean_angstrom": 3.08}}, "in_the_top_angstrom_of_a_cell_of_the_bare_face": "6 Si and 3 Ta", "area_angstrom2": 115.2, "film_principal_strains": [-0.0318, -0.045], "angle_as_laid_between_film_shortest_in_plane_bond_and_face_shortest_repeat_degrees": 30.6, "k_mesh": [3, 2, 1], "crystals": ["TaSi₂ is indexed in P6422, with a = 4.767 Å, c = 6.556 Å, as DFT relaxed it. It started from the Crystallography Open Database's entry 1532207, which PET-MAD relaxed first."], "structure_relaxed_by_PET_MAD": {"cell_angstrom": [[-4.205, 7.105, 0.0], [-12.006, -7.105, 0.0], [0.0, 0.0, 27.092]], "elements": ["Si", "Si", "Ta", "Ta", "Si", "Si", "Ta", "Ta", "Si", "Si", "Si", "Si", "Si", "Si", "Ta", "Ta", "Si", "Si", "Si", "Si", "Ta", "Ta", "Si", "Si", "Ta", "Ta", "Si", "Si", "Si", "Si", "Si", "Si", "Ta", "Ta", "Si", "Si", "Si", "Si", "Ta", "Ta", "Si", "Si", "Ta", "Ta", "Si", "Si", "Si", "Si", "Si", "Si", "Ta", "Ta", "Si", "Si", "Si", "Si", "Ta", "Ta", "Si", "Si", "Ta", "Ta", "Si", "Si", "Si", "Si", "Si", "Si", "Ta", "Ta", "Si", "Si", "Ag", "Ag", "Ag", "Ag", "Ag", "Ag", "Ag", "Ag", "Ag", "Ag", "Ag", "Ag", "Ag", "Ag", "Ag", "Ag", "Ag", "Ag", "Ag", "Ag", "Ag", "Ag", "Ag", "Ag", "Ag", "Ag", "Ag", "Ag", "Ag", "Ag", "Ag", "Ag", "Ag", "Ag", "Ag", "Ag", "Ag", "Ag", "Ag", "Ag", "Ag", "Ag", "Ag", "Ag", "Ag", "Ag", "Ag", "Ag", "Ag", "Ag", "Ag", "Ag", "Ag", "Ag", "Ag", "Ag", "Ag", "Ag", "Ag", "Ag"], "positions_angstrom": [[-13.437, -2.364, 5.5], [-5.331, -2.364, 5.5], [-11.976, -4.677, 5.718], [-8.075, 2.428, 5.718], [-6.653, 0.162, 5.658], [-14.758, 0.162, 5.658], [-10.946, -1.78, 5.982], [-7.045, 5.326, 5.982], [-4.109, 0.518, 5.812], [-12.215, 0.518, 5.812], [-5.607, 3.129, 5.872], [-9.507, -3.976, 5.872], [-2.431, 2.537, 6.167], [-10.536, 2.537, 6.167], [-3.832, 4.926, 6.389], [-7.732, -2.179, 6.389], [-1.007, 0.098, 6.205], [-9.112, 0.098, 6.205], [-6.672, 1.582, 7.733], [-10.572, -5.523, 7.733], [-13.396, -0.744, 7.795], [-5.291, -0.744, 7.795], [-12.022, -3.07, 7.862], [-8.121, 4.035, 7.862], [-4.177, 2.273, 8.046], [-12.282, 2.273, 8.046], [-10.873, -0.159, 8.087], [-2.768, -0.159, 8.087], [-9.575, -2.397, 8.165], [-5.674, 4.708, 8.165], [-3.903, 6.522, 8.469], [-7.804, -0.583, 8.469], [-1.067, 1.767, 8.523], [-9.172, 1.767, 8.523], [-14.44, -2.988, 8.577], [-6.335, -2.988, 8.577], [-11.997, -1.521, 9.963], [-3.89, -1.532, 9.967], [-10.606, -3.88, 10.058], [-6.697, 3.207, 10.041], [-5.274, 0.906, 10.053], [-13.392, 0.929, 10.051], [-9.531, -0.883, 10.425], [-5.628, 6.237, 10.44], [-4.193, 3.811, 10.403], [-8.094, -3.296, 10.403], [-2.854, 1.566, 10.364], [-10.96, 1.562, 10.344], [-13.11, -3.705, 10.674], [-9.2, 3.382, 10.655], [-14.468, -1.361, 10.762], [-6.371, -1.383, 10.777], [-11.635, -6.144, 10.829], [-7.735, 0.932, 10.8], [-5.253, 2.356, 12.244], [-9.175, -4.703, 12.257], [-3.894, 0.094, 12.229], [-12.01, 0.129, 12.193], [-10.586, -2.228, 12.323], [-6.74, 4.856, 12.306], [-2.793, 3.125, 12.572], [-10.872, 3.075, 12.548], [-4.256, 5.375, 12.648], [-8.116, -1.793, 12.741], [-1.455, 0.809, 12.627], [-9.542, 0.741, 12.606], [-6.487, 0.25, 12.932], [-14.597, 0.295, 12.992], [-11.689, -4.454, 12.865], [-7.775, 2.581, 12.823], [-13.004, -2.12, 12.969], [-4.892, -2.196, 12.945], [-21.214, -0.826, 15.063], [-18.41, -0.472, 14.871], [-16.283, 1.294, 15.261], [-13.663, 2.575, 14.986], [-23.42, -2.798, 15.154], [-20.481, -3.576, 15.313], [-17.627, -3.212, 14.577], [-15.543, -1.39, 15.074], [-12.977, -0.176, 15.052], [-22.718, -5.576, 14.992], [-22.906, 1.325, 15.27], [-19.96, 1.837, 14.996], [-17.793, 3.684, 15.198], [-15.21, 4.903, 15.011], [-24.985, -0.48, 14.946], [-23.201, -0.827, 17.284], [-20.889, 0.707, 17.392], [-18.271, 1.721, 17.32], [-15.884, 3.277, 17.317], [-13.446, 4.651, 17.267], [-21.949, -3.268, 17.518], [-19.572, -1.707, 17.269], [-16.979, -0.693, 17.373], [-14.567, 0.828, 17.362], [-12.166, 2.201, 17.342], [-20.684, -5.73, 17.312], [-18.276, -4.108, 17.357], [-15.71, -3.176, 17.227], [-13.369, -1.632, 17.401], [-10.933, -0.28, 17.22], [-21.369, -1.471, 19.554], [-18.968, -0.05, 19.554], [-16.567, 1.371, 19.554], [-14.166, 2.792, 19.554], [-23.77, -2.892, 19.554], [-19.968, -3.84, 19.554], [-17.566, -2.418, 19.554], [-15.165, -0.998, 19.554], [-12.764, 0.424, 19.554], [-22.369, -5.261, 19.554], [-22.771, 0.897, 19.554], [-20.37, 2.318, 19.554], [-17.968, 3.739, 19.554], [-15.567, 5.16, 19.554], [-25.172, -0.524, 19.554], [-23.271, -0.998, 21.592], [-20.869, 0.424, 21.592], [-18.468, 1.844, 21.592], [-16.067, 3.266, 21.592], [-13.666, 4.686, 21.592], [-21.869, -3.366, 21.592], [-19.468, -1.945, 21.592], [-17.067, -0.524, 21.592], [-14.666, 0.897, 21.592], [-12.264, 2.318, 21.592], [-20.467, -5.734, 21.592], [-18.066, -4.313, 21.592], [-15.665, -2.892, 21.592], [-13.264, -1.471, 21.592], [-10.863, -0.05, 21.592]]}, "structure_relaxed_by_DFT": {"cell_angstrom": [[-4.205, 7.105, 0.0], [-12.006, -7.105, 0.0], [0.0, 0.0, 27.092]], "elements": ["Si", "Si", "Ta", "Ta", "Si", "Si", "Ta", "Ta", "Si", "Si", "Si", "Si", "Si", "Si", "Ta", "Ta", "Si", "Si", "Si", "Si", "Ta", "Ta", "Si", "Si", "Ta", "Ta", "Si", "Si", "Si", "Si", "Si", "Si", "Ta", "Ta", "Si", "Si", "Si", "Si", "Ta", "Ta", "Si", "Si", "Ta", "Ta", "Si", "Si", "Si", "Si", "Si", "Si", "Ta", "Ta", "Si", "Si", "Si", "Si", "Ta", "Ta", "Si", "Si", "Ta", "Ta", "Si", "Si", "Si", "Si", "Si", "Si", "Ta", "Ta", "Si", "Si", "Ag", "Ag", "Ag", "Ag", "Ag", "Ag", "Ag", "Ag", "Ag", "Ag", "Ag", "Ag", "Ag", "Ag", "Ag", "Ag", "Ag", "Ag", "Ag", "Ag", "Ag", "Ag", "Ag", "Ag", "Ag", "Ag", "Ag", "Ag", "Ag", "Ag", "Ag", "Ag", "Ag", "Ag", "Ag", "Ag", "Ag", "Ag", "Ag", "Ag", "Ag", "Ag", "Ag", "Ag", "Ag", "Ag", "Ag", "Ag", "Ag", "Ag", "Ag", "Ag", "Ag", "Ag", "Ag", "Ag", "Ag", "Ag", "Ag", "Ag"], "positions_angstrom": [[-13.437, -2.364, 5.5], [-5.331, -2.364, 5.5], [-11.976, -4.677, 5.718], [-8.075, 2.428, 5.718], [-6.653, 0.162, 5.658], [-14.758, 0.162, 5.658], [-10.946, -1.78, 5.982], [-7.045, 5.326, 5.982], [-4.109, 0.518, 5.812], [-12.215, 0.518, 5.812], [-5.607, 3.129, 5.872], [-9.507, -3.976, 5.872], [-2.431, 2.537, 6.167], [-10.536, 2.537, 6.167], [-3.832, 4.926, 6.389], [-7.732, -2.179, 6.389], [-1.007, 0.098, 6.205], [-9.112, 0.098, 6.205], [-6.672, 1.582, 7.733], [-10.572, -5.523, 7.733], [-13.396, -0.744, 7.795], [-5.291, -0.744, 7.795], [-12.022, -3.07, 7.862], [-8.121, 4.035, 7.862], [-4.177, 2.273, 8.046], [-12.282, 2.273, 8.046], [-10.873, -0.159, 8.087], [-2.768, -0.159, 8.087], [-9.575, -2.397, 8.165], [-5.674, 4.708, 8.165], [-3.903, 6.522, 8.469], [-7.804, -0.583, 8.469], [-1.067, 1.767, 8.523], [-9.172, 1.767, 8.523], [-14.44, -2.988, 8.577], [-6.335, -2.988, 8.577], [-11.999, -1.521, 9.978], [-3.89, -1.53, 9.974], [-10.59, -3.869, 10.053], [-6.686, 3.223, 10.039], [-5.262, 0.901, 10.062], [-13.377, 0.922, 10.066], [-9.537, -0.891, 10.467], [-5.635, 6.231, 10.482], [-4.181, 3.803, 10.422], [-8.077, -3.302, 10.43], [-2.848, 1.583, 10.397], [-10.96, 1.585, 10.372], [-13.096, -3.699, 10.68], [-9.191, 3.388, 10.657], [-14.467, -1.359, 10.785], [-6.367, -1.374, 10.789], [-11.642, -6.122, 10.83], [-7.729, 0.942, 10.795], [-5.247, 2.377, 12.285], [-9.155, -4.685, 12.296], [-3.893, 0.079, 12.207], [-12.013, 0.11, 12.172], [-10.584, -2.254, 12.364], [-6.717, 4.832, 12.348], [-2.764, 3.135, 12.59], [-10.835, 3.078, 12.585], [-4.246, 5.365, 12.644], [-8.089, -1.788, 12.76], [-1.464, 0.798, 12.693], [-9.554, 0.724, 12.654], [-6.445, 0.288, 12.902], [-14.563, 0.35, 12.96], [-11.696, -4.449, 12.88], [-7.773, 2.577, 12.829], [-12.988, -2.118, 12.972], [-4.868, -2.194, 12.926], [-21.284, -0.879, 15.064], [-18.519, -0.445, 14.888], [-16.269, 1.174, 15.221], [-13.773, 2.599, 15.042], [-23.483, -2.841, 15.172], [-20.607, -3.645, 15.269], [-17.754, -3.159, 14.682], [-15.545, -1.498, 15.042], [-13.048, -0.159, 15.04], [-22.78, -5.628, 14.969], [-22.907, 1.321, 15.257], [-20.053, 1.888, 14.967], [-17.734, 3.627, 15.169], [-15.213, 5.003, 15.008], [-24.965, -0.46, 14.947], [-23.208, -0.846, 17.26], [-20.84, 0.603, 17.356], [-18.274, 1.713, 17.251], [-15.869, 3.231, 17.25], [-13.488, 4.684, 17.251], [-21.963, -3.291, 17.49], [-19.541, -1.817, 17.214], [-16.992, -0.714, 17.322], [-14.577, 0.78, 17.337], [-12.204, 2.225, 17.313], [-20.669, -5.74, 17.275], [-18.222, -4.2, 17.357], [-15.694, -3.188, 17.202], [-13.344, -1.659, 17.344], [-10.95, -0.242, 17.215], [-21.367, -1.49, 19.475], [-18.966, -0.068, 19.475], [-16.564, 1.352, 19.475], [-14.163, 2.774, 19.475], [-23.768, -2.91, 19.475], [-19.965, -3.858, 19.475], [-17.564, -2.437, 19.475], [-15.163, -1.016, 19.475], [-12.762, 0.405, 19.475], [-22.366, -5.279, 19.475], [-22.768, 0.879, 19.475], [-20.367, 2.3, 19.475], [-17.966, 3.721, 19.475], [-15.565, 5.142, 19.475], [-25.17, -0.542, 19.475], [-23.268, -1.016, 21.513], [-20.867, 0.405, 21.513], [-18.466, 1.826, 21.513], [-16.065, 3.247, 21.513], [-13.664, 4.668, 21.513], [-21.867, -3.384, 21.513], [-19.466, -1.963, 21.513], [-17.064, -0.542, 21.513], [-14.663, 0.879, 21.513], [-12.262, 2.3, 21.513], [-20.465, -5.752, 21.513], [-18.064, -4.332, 21.513], [-15.663, -2.91, 21.513], [-13.262, -1.49, 21.513], [-10.86, -0.068, 21.513]]}, "run_times": ["search of a film's placings with PET-MAD (132 atoms): 127 s on 16 vCPUs (AMD EPYC).", "r²SCAN+rVV10 relaxation of a slab, 5 runs (60 to 132 atoms): 61 to 914 s each on 16 vCPUs (AMD EPYC, Intel Xeon)."]}